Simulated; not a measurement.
{"material": "TiGe₂ on CdS(10-10)", "family": "semiconductors under one contact", "design": {"semiconductor": "CdS", "face": "(10-10)", "contact": "TiGe2"}, "name": "TiGe₂ on CdS(10-10)", "semiconductor": "CdS", "semiconductor_face": "(10-10)", "contact": "TiGe2", "contact_structure": "C54", "contact_space_group": "Fddd", "spin": "none, so any magnetic order is left out", "terminating_element": null, "segregated_element": null, "method": "Periodic cells of alternating semiconductor and contact, each with two interfaces and its own orientation of the contact, which takes the strain. The learned potential PET-MAD chose each cell's endings and arrangement. Our DFT code then relaxed all but the semiconductor's middle in r²SCAN (PAW, 480 eV). A barrier joins r²SCAN's Fermi level to the bulk's HSE06 band edges through the electrostatic potential in that middle, with spin–orbit coupling in the valence edge. It and the interface energy are means of the cell's two interfaces. The interface energy is against the bulk semiconductor and the strained contact, whose strain energy is the learned potential's, at the chemical potentials given, which are in the middle of any range that is left free, and against the pure element for any added atoms. That with no reservoir has each cell at the potentials that favour it least, of those that the two crystals allow. A relaxation has settled once its forces are under 0.12 eV/Å and the next step promises under 0.03 eV, or once they are under 0.35 eV/Å and two steps have gained under 0.03 eV.", "check_against_measurements": {"summary": "The calculated electron barriers were compared with 84 published values, for cleanly laid metals and a few silicides on 16 semiconductors, and their difference between two semiconductors under one contact was 0.42 eV off (root mean square), or 0.38 eV without two partly finished cases. Diamond, SiC, GaN and ZnO were then set aside, as their barriers had been 0.6 to 1.2 eV off in separate checks of changing the contact, and on the other eleven it was 0.30 eV off, against 0.58 eV for predicting none, with barriers that were 0.16 eV too low on average, and nearly 0.4 eV on ZnS, ZnTe and CdTe. The difference between two contacts on one III–V crystal was worse than predicting none, and so was that between two nitrides or other such compounds on Si or Ge. On Ge, counting a later comparison, six of the seven contacts that were calculated under 0.35 eV measure 0.49 to 0.60. The ordered alloys, InAs, GaSb, AlSb, AlP, BP, BAs, BeTe, CdSe, the polar faces of CdS, compound contacts on any of these but Si and Ge, hole barriers, interface energies and the effect of changing the face are unchecked.", "properties": {"electron barrier": {"bar": "missed, with an error in a change of 0.42 eV, against a bar of 0.40 and 1.50 for predicting no change, once two partly finished cases are counted", "least_change_taken_as_resolved": "0.45 eV"}}, "failed": {"a barrier's change between two contacts on one III–V crystal": "an error in a change of 0.22 eV, against a bar of 0.40 and 0.17 for predicting no change", "a barrier's change between two nitrides or other such compounds on Si or Ge": "an error in a change of 0.36 eV, against a bar of 0.40 and 0.26 for predicting no change"}}, "notes": ["every interface is clean and at 0 K; the search lets the outer 3 to 4 Å of each crystal mix, which for a reactive metal can take up most or all of the contact, as that may be only 11 Å thick", "the search is short and can miss the lowest arrangement, and the barriers have no image lowering or band bending", "the k-mesh is shifted to leave out the zone's centre, so states at a band's very edge aren't sampled; a negative barrier means that the Fermi level lies in the band, and its size is rough", "VASP supplied the band edges' small steps from the k-mesh to the true extrema, and the spin–orbit shift"], "caution": "Some of these results are doubtful; see the notes after them.", "electron_barrier_eV": 0.23, "hole_barrier_eV": 1.94, "hse06_band_gap_eV": 2.16, "interface_energy_J_per_m2": 1.02, "interface_energy_with_no_reservoir_J_per_m2": 1.41, "values_are": "means over the cells", "cells_without_a_result": 0, "barrier_standard_error_eV": 0.11, "barrier_standard_error_is": "from the difference between a cell's two interfaces", "chemical_potentials_against_the_elements_eV": {"Cd": -0.81, "S": -0.81, "Ti": -0.6, "Ge": -0.3}, "cells": [{"contact_face": "(100)", "contact_strains_percent": [3.3, -3.2], "area_angstrom2": 113.1, "formula": "Cd52Ge62S56Ti35", "electron_barrier_eV": 0.2, "hole_barrier_eV": 1.97, "interface_energy_J_per_m2": 0.97, "rough_electron_barriers_at_the_semiconductors_upper_and_lower_faces_from_the_field_in_its_middle_eV": [-0.01, 0.4], "depth_of_the_deepest_atom_whose_bonding_differs_from_the_bulks_angstrom": 3.4, "k_mesh": [4, 2, 1], "largest_force_eV_per_angstrom": 0.093, "relaxation_settled": true, "thickest_mixed_layer_angstrom": 0.1, "contact_atoms": 97, "contact_atoms_over_3.6_angstrom_from_the_semiconductors": 67, "structure_from_the_learned_potential": {"lattice_angstrom": [[-8.341, 0.0, 0.0], [-4.17, -13.555, 0.0], [2.116, 2.923, 38.284]], "species": ["Ge", "Ti", "Ti", "Ge", "Ti", "Ge", "Ge", "Ge", "Ge", "Ti", "Ge", "Ge", "Ti", "Ti", "Ge", "Ge", "Ge", "Ge", "Ge", "Ti", "Ge", "Ge", "Ge", "Ti", "Ti", "Ti", "Ge", "S", "S", "S", "S", "Cd", "S", "S", "S", "S", "Cd", "Cd", "Cd", "Cd", "S", "Cd", "Cd", "Cd", "Cd", "S", "S", "S", "Cd", "S", "Cd", "S", "Cd", "S", "Cd", "S", "Cd", "S", "Cd", "S", "Cd", "S", "Cd", "S", "Cd", "S", "Cd", "S", "Cd", "S", "Cd", "S", "Cd", "S", "Cd", "S", "Cd", "S", "Cd", "S", "Cd", "S", "Cd", "S", "Cd", "S", "Cd", "S", "Cd", "S", "Cd", "S", "Cd", "S", "Cd", "S", "Cd", "S", "Cd", "S", "Cd", "S", "Cd", "S", "Cd", "S", "Cd", "S", "Cd", "S", "Cd", "S", "S", "Cd", "Cd", "Cd", "S", "Cd", "S", "S", "Cd", "S", "S", "Cd", "S", "Cd", "S", "Cd", "Cd", "S", "S", "Cd", "Cd", "S", "S", "Ti", "Ti", "Ti", "Ge", "Ge", "Ti", "Ge", "Ge", "Ge", "Ge", "Ti", "Ti", "Ge", "Ge", "Ge", "Ti", "Ge", "Ge", "Ti", "Ge", "Ti", "Ge", "Ge", "Ge", "Ti", "Ge", "Ge", "Ge", "Ge", "Ge", "Ge", "Ti", "Ti", "Ti", "Ge", "Ge", "Ge", "Ge", "Ge", "Ge", "Ti", "Ti", "Ti", "Ge", "Ge", "Ge", "Ge", "Ge", "Ge", "Ti", "Ti", "Ti", "Ge", "Ge", "Ge", "Ge", "Ge", "Ge", "Ti", "Ti", "Ti", "Ge", "Ge", "Ge", "Ge", "Ge", "Ge", "Ti", "Ti", "Ti"], "cartesian_positions_angstrom": [[-3.563, -0.956, -15.528], [-6.306, -9.962, -15.482], [-2.011, -5.472, -15.388], [-9.09, -10.019, -15.398], [-6.3, -0.935, -15.39], [-0.684, -0.911, -15.378], [-7.62, -5.473, -15.287], [-3.622, -9.871, -15.278], [-4.64, -5.516, -14.985], [-4.288, -12.149, -14.333], [-7.149, -12.134, -14.197], [-2.698, -7.683, -14.087], [-4.138, -3.038, -14.053], [-8.394, -7.884, -14.084], [-5.728, -7.795, -14.026], [-9.755, -12.29, -14.036], [-1.387, -3.377, -13.815], [-6.871, -3.218, -13.815], [-2.412, -0.848, -13.149], [-10.721, -10.109, -12.875], [-5.511, -1.046, -12.856], [-8.571, -5.595, -12.787], [-6.707, -10.011, -12.806], [-8.184, -1.192, -12.689], [-6.01, -5.476, -12.607], [-2.725, -5.399, -12.358], [-4.192, -7.466, -12.076], [-3.869, -12.326, -12.119], [-8.749, -9.112, -11.994], [-4.301, -3.729, -11.708], [-3.662, -9.372, -10.922], [-9.257, -13.075, -10.684], [-8.455, -1.948, -10.551], [-6.702, -5.98, -10.365], [-10.255, -5.944, -10.265], [-6.778, -12.969, -10.243], [-5.969, -10.607, -10.29], [-6.542, -3.516, -10.037], [-2.082, -3.439, -9.979], [-10.356, -10.877, -9.487], [-6.234, -9.432, -8.0], [-10.466, -13.442, -7.954], [-6.282, -6.875, -7.981], [-6.34, -13.592, -7.867], [-2.074, -6.748, -7.813], [-6.198, -2.468, -7.793], [-2.158, -2.605, -7.652], [-10.365, -9.287, -7.594], [-4.222, -10.182, -6.593], [-4.231, -12.748, -6.678], [-8.207, -10.21, -6.572], [-8.389, -12.737, -6.593], [-8.298, -3.38, -6.613], [-8.292, -5.951, -6.66], [-4.241, -3.494, -6.541], [-4.233, -6.031, -6.69], [-8.341, -6.774, -4.214], [-8.341, -9.329, -4.214], [-4.17, -6.774, -4.214], [-4.17, -9.329, -4.214], [-8.341, -13.552, -4.214], [-4.17, -2.551, -4.214], [-4.17, -13.552, -4.214], [-8.341, -2.551, -4.214], [-10.426, -10.163, -3.01], [-10.426, -12.718, -3.01], [-6.256, -10.163, -3.01], [-6.256, -12.718, -3.01], [-6.256, -3.386, -3.01], [-6.256, -5.94, -3.01], [-2.085, -3.386, -3.01], [-2.085, -5.94, -3.01], [-6.256, -6.774, -0.602], [-6.256, -9.329, -0.602], [-2.085, -6.774, -0.602], [-10.426, -9.329, -0.602], [-6.256, -13.552, -0.602], [-2.085, -2.551, -0.602], [-10.426, -13.552, -0.602], [-6.256, -2.551, -0.602], [-8.341, -10.163, 0.602], [-8.341, -12.718, 0.602], [-4.17, -10.163, 0.602], [-4.17, -12.718, 0.602], [-4.17, -3.386, 0.602], [-4.17, -5.94, 0.602], [-8.341, -3.386, 0.602], [-8.341, -5.94, 0.602], [-4.17, -6.774, 3.01], [-4.17, -9.329, 3.01], [-8.341, -6.774, 3.01], [-8.341, -9.329, 3.01], [-4.17, -13.552, 3.01], [-8.341, -2.551, 3.01], [-8.341, -13.552, 3.01], [-4.17, -2.551, 3.01], [-6.256, -10.163, 4.214], [-6.256, -12.718, 4.214], [-10.426, -10.163, 4.214], [-10.426, -12.718, 4.214], [-2.085, -3.386, 4.214], [-2.085, -5.94, 4.214], [-6.256, -3.386, 4.214], [-6.256, -5.94, 4.214], [-1.996, -6.733, 6.633], [-10.409, -9.305, 6.612], [-6.367, -6.79, 6.569], [-6.248, -9.331, 6.592], [-10.452, -13.531, 6.62], [-6.33, -2.525, 6.617], [-6.191, -13.622, 6.576], [-2.042, -2.613, 6.684], [-4.217, -5.825, 7.546], [-4.156, -10.265, 7.673], [-8.328, -10.257, 7.696], [-8.292, -3.392, 7.922], [-8.292, -12.789, 7.752], [-4.234, -3.261, 7.814], [-4.185, -12.792, 7.953], [-8.289, -5.951, 8.052], [-4.363, -6.94, 9.697], [-4.277, -9.397, 10.061], [-8.257, -9.475, 10.086], [-4.145, -0.06, 10.125], [-4.441, -2.526, 10.227], [-8.217, -6.938, 10.415], [-8.351, -2.458, 10.451], [-4.18, -13.427, 10.429], [-2.285, -3.569, 10.838], [-2.372, -6.061, 10.978], [-10.288, -12.371, 11.258], [-10.487, -9.71, 11.452], [-6.244, -9.978, 11.609], [-6.434, -12.654, 11.78], [-5.687, -5.861, 11.824], [-8.558, -11.754, 12.825], [-8.326, -2.559, 12.922], [-3.702, -6.911, 12.937], [-9.238, -7.394, 12.973], [-5.734, -2.418, 12.964], [-6.648, -7.444, 13.266], [-2.598, -2.492, 13.258], [-4.727, -9.268, 13.839], [-8.722, -4.987, 13.984], [-7.92, -9.517, 14.053], [-2.06, -0.174, 14.131], [-6.064, -4.706, 14.153], [-4.745, -0.384, 14.054], [-7.764, -0.244, 14.155], [-3.364, -4.735, 14.254], [-10.522, -9.264, 14.3], [-9.995, -11.74, 15.105], [-6.902, -11.524, 15.251], [-4.16, -2.531, 15.423], [-6.928, -2.472, 15.392], [-4.239, -11.516, 15.447], [-1.27, -2.54, 15.427], [-5.433, -6.997, 15.441], [-2.703, -7.016, 15.49], [-8.282, -7.128, 15.534], [-3.495, -0.211, 16.578], [-7.598, -4.774, 16.607], [-3.509, -9.289, 16.676], [-0.71, -0.271, 16.632], [-4.866, -4.766, 16.68], [-9.055, -9.443, 16.597], [-6.284, -9.305, 16.568], [-6.26, -0.277, 16.685], [-2.016, -4.771, 16.706], [-11.127, -11.577, 17.895], [-2.781, -2.496, 17.892], [-6.95, -7.053, 17.91], [-5.586, -11.559, 17.892], [-5.532, -2.501, 17.949], [-9.676, -7.097, 17.911], [-8.328, -2.532, 17.911], [-4.165, -7.027, 17.912], [-8.358, -11.605, 17.904], [-7.642, -0.272, 19.16], [-3.438, -4.761, 19.156], [-7.641, -9.342, 19.151], [-4.844, -0.275, 19.214], [-9.029, -4.789, 19.164], [-4.898, -9.313, 19.134], [-10.43, -9.33, 19.148], [-2.073, -0.284, 19.164], [-6.234, -4.771, 19.164], [-7.005, -11.623, 20.412], [-6.954, -2.528, 20.435], [-2.76, -7.023, 20.379], [-9.723, -11.566, 20.443], [-1.414, -2.521, 20.466], [-5.531, -7.046, 20.394], [-4.158, -2.516, 20.458], [-8.322, -7.049, 20.398], [-4.18, -11.595, 20.396], [-3.469, -0.361, 21.863], [-7.639, -4.823, 21.654], [-3.489, -9.328, 21.596], [-0.628, -0.292, 21.716], [-4.853, -4.752, 21.671], [-9.014, -9.257, 21.686], [-6.266, -9.313, 21.623], [-6.217, -0.296, 21.746], [-2.095, -4.763, 21.71]]}, "structure_relaxed_in_r2scan": {"lattice_angstrom": [[-8.341, 0.0, 0.0], [-4.17, -13.555, 0.0], [2.124, 2.931, 38.27]], "species": ["Ge", "Ti", "Ti", "Ge", "Ti", "Ge", "Ge", "Ge", "Ge", "Ti", "Ge", "Ge", "Ti", "Ti", "Ge", "Ge", "Ge", "Ge", "Ge", "Ti", "Ge", "Ge", "Ge", "Ti", "Ti", "Ti", "Ge", "S", "S", "S", "S", "Cd", "S", "S", "S", "S", "Cd", "Cd", "Cd", "Cd", "S", "Cd", "Cd", "Cd", "Cd", "S", "S", "S", "Cd", "S", "Cd", "S", "Cd", "S", "Cd", "S", "Cd", "S", "Cd", "S", "Cd", "S", "Cd", "S", "Cd", "S", "Cd", "S", "Cd", "S", "Cd", "S", "Cd", "S", "Cd", "S", "Cd", "S", "Cd", "S", "Cd", "S", "Cd", "S", "Cd", "S", "Cd", "S", "Cd", "S", "Cd", "S", "Cd", "S", "Cd", "S", "Cd", "S", "Cd", "S", "Cd", "S", "Cd", "S", "Cd", "S", "Cd", "S", "Cd", "S", "Cd", "S", "S", "Cd", "Cd", "Cd", "S", "Cd", "S", "S", "Cd", "S", "S", "Cd", "S", "Cd", "S", "Cd", "Cd", "S", "S", "Cd", "Cd", "S", "S", "Ti", "Ti", "Ti", "Ge", "Ge", "Ti", "Ge", "Ge", "Ge", "Ge", "Ti", "Ti", "Ge", "Ge", "Ge", "Ti", "Ge", "Ge", "Ti", "Ge", "Ti", "Ge", "Ge", "Ge", "Ti", "Ge", "Ge", "Ge", "Ge", "Ge", "Ge", "Ti", "Ti", "Ti", "Ge", "Ge", "Ge", "Ge", "Ge", "Ge", "Ti", "Ti", "Ti", "Ge", "Ge", "Ge", "Ge", "Ge", "Ge", "Ti", "Ti", "Ti", "Ge", "Ge", "Ge", "Ge", "Ge", "Ge", "Ti", "Ti", "Ti", "Ge", "Ge", "Ge", "Ge", "Ge", "Ge", "Ti", "Ti", "Ti"], "cartesian_positions_angstrom": [[-3.554, -0.935, -15.517], [-6.308, -9.978, -15.47], [-2.004, -5.474, -15.354], [-9.1, -10.048, -15.356], [-6.287, -0.937, -15.413], [-0.668, -0.924, -15.384], [-7.63, -5.468, -15.306], [-3.612, -9.91, -15.264], [-4.639, -5.51, -14.966], [-4.291, -12.19, -14.314], [-7.118, -12.1, -14.172], [-2.725, -7.667, -14.075], [-4.125, -3.012, -14.066], [-8.394, -7.914, -14.079], [-5.722, -7.793, -14.023], [-9.752, -12.298, -14.052], [-1.373, -3.366, -13.835], [-6.889, -3.264, -13.863], [-2.429, -0.799, -13.154], [-10.717, -10.164, -12.87], [-5.507, -1.041, -12.911], [-8.587, -5.608, -12.87], [-6.739, -9.982, -12.811], [-8.235, -1.31, -12.734], [-6.029, -5.514, -12.581], [-2.765, -5.381, -12.36], [-4.179, -7.442, -12.031], [-3.834, -12.318, -12.115], [-8.787, -9.071, -11.972], [-4.303, -3.697, -11.707], [-3.674, -9.356, -10.917], [-9.273, -13.092, -10.771], [-8.407, -1.866, -10.501], [-6.7, -5.958, -10.324], [-10.259, -5.898, -10.261], [-6.81, -12.962, -10.195], [-5.978, -10.612, -10.342], [-6.54, -3.491, -10.062], [-2.027, -3.39, -10.039], [-10.376, -10.912, -9.497], [-6.23, -9.429, -8.005], [-10.466, -13.434, -7.988], [-6.269, -6.873, -7.98], [-6.343, -13.588, -7.834], [-2.07, -6.754, -7.847], [-6.194, -2.465, -7.772], [-2.148, -2.601, -7.658], [-10.367, -9.287, -7.592], [-4.22, -10.177, -6.612], [-4.224, -12.741, -6.656], [-8.208, -10.204, -6.596], [-8.398, -12.726, -6.568], [-8.296, -3.385, -6.63], [-8.293, -5.955, -6.648], [-4.228, -3.49, -6.562], [-4.222, -6.025, -6.672], [-8.341, -6.774, -4.214], [-8.341, -9.329, -4.214], [-4.17, -6.774, -4.214], [-4.17, -9.329, -4.214], [-8.341, -13.552, -4.214], [-4.17, -2.551, -4.214], [-4.17, -13.552, -4.214], [-8.341, -2.551, -4.214], [-10.426, -10.163, -3.01], [-10.426, -12.718, -3.01], [-6.256, -10.163, -3.01], [-6.256, -12.718, -3.01], [-6.256, -3.386, -3.01], [-6.256, -5.94, -3.01], [-2.085, -3.386, -3.01], [-2.085, -5.94, -3.01], [-6.256, -6.774, -0.602], [-6.256, -9.329, -0.602], [-2.085, -6.774, -0.602], [-10.426, -9.329, -0.602], [-6.256, -13.552, -0.602], [-2.085, -2.551, -0.602], [-10.426, -13.552, -0.602], [-6.256, -2.551, -0.602], [-8.341, -10.163, 0.602], [-8.341, -12.718, 0.602], [-4.17, -10.163, 0.602], [-4.17, -12.718, 0.602], [-4.17, -3.386, 0.602], [-4.17, -5.94, 0.602], [-8.341, -3.386, 0.602], [-8.341, -5.94, 0.602], [-4.17, -6.774, 3.01], [-4.17, -9.329, 3.01], [-8.341, -6.774, 3.01], [-8.341, -9.329, 3.01], [-4.17, -13.552, 3.01], [-8.341, -2.551, 3.01], [-8.341, -13.552, 3.01], [-4.17, -2.551, 3.01], [-6.256, -10.163, 4.214], [-6.256, -12.718, 4.214], [-10.426, -10.163, 4.214], [-10.426, -12.718, 4.214], [-2.085, -3.386, 4.214], [-2.085, -5.94, 4.214], [-6.256, -3.386, 4.214], [-6.256, -5.94, 4.214], [-2.012, -6.738, 6.657], [-10.417, -9.306, 6.603], [-6.383, -6.802, 6.575], [-6.25, -9.336, 6.582], [-10.47, -13.53, 6.64], [-6.345, -2.521, 6.597], [-6.187, -13.618, 6.597], [-2.045, -2.611, 6.669], [-4.241, -5.817, 7.513], [-4.159, -10.263, 7.713], [-8.332, -10.246, 7.731], [-8.298, -3.388, 7.952], [-8.3, -12.779, 7.729], [-4.243, -3.257, 7.805], [-4.193, -12.793, 7.965], [-8.299, -5.947, 8.027], [-4.429, -6.915, 9.696], [-4.29, -9.377, 10.071], [-8.252, -9.441, 10.089], [-4.174, -0.06, 10.124], [-4.502, -2.527, 10.198], [-8.267, -6.91, 10.455], [-8.353, -2.491, 10.433], [-4.165, -13.457, 10.501], [-2.327, -3.554, 10.853], [-2.418, -6.053, 10.917], [-10.293, -12.356, 11.233], [-10.49, -9.712, 11.485], [-6.252, -10.038, 11.628], [-6.486, -12.662, 11.748], [-5.716, -5.855, 11.837], [-8.606, -11.745, 12.894], [-8.342, -2.575, 12.916], [-3.664, -6.927, 12.939], [-9.209, -7.37, 13.016], [-5.764, -2.445, 13.007], [-6.569, -7.509, 13.25], [-2.627, -2.429, 13.227], [-4.66, -9.297, 13.813], [-8.794, -4.959, 14.05], [-7.889, -9.499, 14.059], [-2.069, -0.149, 14.103], [-6.083, -4.766, 14.158], [-4.814, -0.351, 14.11], [-7.786, -0.206, 14.133], [-3.316, -4.729, 14.244], [-10.51, -9.292, 14.333], [-9.889, -11.674, 15.24], [-6.916, -11.532, 15.248], [-4.16, -2.527, 15.393], [-6.954, -2.486, 15.375], [-4.21, -11.52, 15.431], [-1.281, -2.584, 15.406], [-5.411, -6.998, 15.432], [-2.676, -7.013, 15.486], [-8.258, -7.099, 15.553], [-3.446, -0.233, 16.591], [-7.592, -4.754, 16.639], [-3.508, -9.274, 16.663], [-0.662, -0.29, 16.631], [-4.836, -4.767, 16.674], [-9.03, -9.413, 16.604], [-6.28, -9.283, 16.509], [-6.246, -0.298, 16.662], [-2.019, -4.777, 16.693], [-11.134, -11.572, 17.882], [-2.741, -2.522, 17.936], [-6.914, -7.047, 17.9], [-5.6, -11.564, 17.834], [-5.52, -2.511, 17.949], [-9.67, -7.073, 17.931], [-8.313, -2.526, 17.954], [-4.149, -7.027, 17.902], [-8.348, -11.604, 17.858], [-7.627, -0.267, 19.173], [-3.433, -4.79, 19.186], [-7.653, -9.333, 19.13], [-4.821, -0.275, 19.2], [-8.996, -4.779, 19.194], [-4.885, -9.316, 19.118], [-10.433, -9.322, 19.136], [-2.049, -0.283, 19.17], [-6.222, -4.764, 19.19], [-6.989, -11.609, 20.377], [-6.93, -2.513, 20.464], [-2.747, -7.054, 20.409], [-9.725, -11.563, 20.406], [-1.386, -2.531, 20.483], [-5.547, -7.046, 20.4], [-4.145, -2.527, 20.468], [-8.314, -7.053, 20.42], [-4.178, -11.584, 20.385], [-3.425, -0.332, 21.792], [-7.628, -4.836, 21.683], [-3.507, -9.335, 21.605], [-0.641, -0.265, 21.724], [-4.857, -4.756, 21.681], [-9.033, -9.266, 21.653], [-6.276, -9.302, 21.634], [-6.206, -0.27, 21.79], [-2.088, -4.778, 21.734]]}}, {"contact_face": "(100)", "contact_strains_percent": [4.8, -4.6], "area_angstrom2": 113.1, "formula": "Cd52Ge54S57Ti29", "electron_barrier_eV": 0.25, "hole_barrier_eV": 1.91, "interface_energy_J_per_m2": 1.07, "rough_electron_barriers_at_the_semiconductors_upper_and_lower_faces_from_the_field_in_its_middle_eV": [0.16, 0.34], "k_mesh": [4, 2, 1], "largest_force_eV_per_angstrom": 0.083, "relaxation_settled": true, "thickest_mixed_layer_angstrom": 0.8, "contact_atoms": 83, "contact_atoms_over_3.6_angstrom_from_the_semiconductors": 49, "structure_from_the_learned_potential": {"lattice_angstrom": [[-8.341, 0.0, 0.0], [-4.17, -13.555, 0.0], [-3.99, -2.653, 37.14]], "species": ["Ti", "Ge", "Ge", "Ti", "Ge", "Ge", "Ti", "Ge", "Ge", "Ge", "Ti", "Ge", "Ge", "Ge", "Ge", "Ti", "Ti", "Ge", "S", "Ti", "Ge", "Ti", "S", "Cd", "Ge", "Ge", "S", "S", "S", "Cd", "S", "S", "S", "Cd", "Cd", "Cd", "Cd", "S", "Cd", "Cd", "S", "Cd", "S", "S", "S", "Cd", "S", "S", "Cd", "S", "Cd", "Cd", "Cd", "S", "Cd", "S", "Cd", "S", "Cd", "S", "Cd", "S", "Cd", "S", "Cd", "S", "Cd", "S", "Cd", "S", "Cd", "S", "Cd", "S", "Cd", "S", "Cd", "S", "Cd", "S", "Cd", "S", "Cd", "S", "Cd", "S", "Cd", "S", "Cd", "S", "Cd", "S", "Cd", "S", "Cd", "S", "Cd", "S", "Cd", "S", "Cd", "S", "Cd", "S", "Cd", "S", "Cd", "S", "Cd", "S", "Cd", "S", "Cd", "S", "Cd", "S", "Cd", "S", "Cd", "S", "Cd", "S", "Cd", "S", "Cd", "S", "S", "S", "Cd", "S", "Cd", "Ge", "S", "Ti", "Ge", "Ti", "Ge", "Ge", "Ti", "Ti", "Ge", "Ge", "Ti", "Ti", "Ge", "Ge", "Ge", "Ti", "Ge", "Ge", "Ge", "Ge", "Ge", "Ti", "Ti", "Ge", "Ge", "Ge", "Ge", "Ge", "Ge", "Ge", "Ti", "Ti", "Ti", "Ti", "Ti", "Ti", "Ge", "Ge", "Ge", "Ge", "Ge", "Ge", "Ge", "Ge", "Ge", "Ge", "Ge", "Ge", "Ti", "Ti", "Ti", "Ti", "Ti", "Ti", "Ge", "Ge", "Ge", "Ge", "Ge", "Ge"], "cartesian_positions_angstrom": [[-9.895, -5.195, -17.434], [-9.896, -11.283, -17.187], [-1.459, -2.357, -17.234], [-5.698, -0.726, -17.224], [-5.629, -12.58, -17.132], [-9.879, -7.955, -17.134], [-5.689, -9.704, -17.104], [-5.596, -6.858, -17.026], [-5.84, -3.532, -16.976], [-3.514, -0.14, -16.18], [-3.56, -2.922, -16.07], [-7.971, -4.672, -15.951], [-3.483, -9.391, -15.865], [-3.532, -5.672, -15.948], [-7.774, -1.511, -15.899], [-7.753, -7.441, -15.905], [-11.813, -12.314, -15.803], [-7.778, -10.486, -15.666], [-9.932, -13.388, -14.778], [-1.56, -0.673, -14.761], [-9.658, -8.99, -14.675], [-5.814, -5.326, -14.697], [-2.349, -2.71, -14.029], [-5.523, -9.234, -13.954], [-7.846, -12.394, -13.966], [-7.258, -3.09, -13.946], [-4.758, -12.362, -13.69], [-7.112, -6.998, -13.654], [-3.863, -5.815, -13.473], [-4.683, -3.185, -13.124], [-8.19, -2.604, -11.664], [-4.36, -9.346, -11.62], [-8.396, -9.525, -11.56], [-8.304, -0.013, -11.468], [-8.219, -13.297, -11.44], [-8.248, -7.076, -11.194], [-4.154, -6.891, -11.16], [-4.168, -2.301, -10.913], [-10.522, -10.155, -10.394], [-1.953, -3.404, -10.324], [-10.426, -12.715, -10.292], [-6.352, -10.174, -10.216], [-1.971, -5.962, -10.231], [-6.13, -12.724, -10.135], [-6.248, -5.906, -10.13], [-6.335, -3.352, -10.045], [-10.476, -9.357, -7.928], [-2.027, -2.59, -7.868], [-10.425, -13.506, -7.853], [-6.284, -9.332, -7.817], [-10.405, -6.804, -7.806], [-2.072, -0.036, -7.755], [-6.229, -6.788, -7.736], [-6.275, -2.509, -7.693], [-4.184, -10.153, -6.626], [-4.154, -12.707, -6.608], [-8.398, -10.144, -6.638], [-8.343, -12.711, -6.627], [-8.361, -3.414, -6.576], [-8.339, -5.961, -6.606], [-4.12, -3.362, -6.631], [-4.13, -5.926, -6.614], [-8.341, -6.774, -4.214], [-8.341, -9.329, -4.214], [-4.17, -6.774, -4.214], [-4.17, -9.329, -4.214], [-8.341, -13.552, -4.214], [-4.17, -2.551, -4.214], [-4.17, -13.552, -4.214], [-8.341, -2.551, -4.214], [-10.426, -10.163, -3.01], [-10.426, -12.718, -3.01], [-6.256, -10.163, -3.01], [-6.256, -12.718, -3.01], [-6.256, -3.386, -3.01], [-6.256, -5.94, -3.01], [-2.085, -3.386, -3.01], [-2.085, -5.94, -3.01], [-6.256, -6.774, -0.602], [-6.256, -9.329, -0.602], [-2.085, -6.774, -0.602], [-10.426, -9.329, -0.602], [-6.256, -13.552, -0.602], [-2.085, -2.551, -0.602], [-10.426, -13.552, -0.602], [-6.256, -2.551, -0.602], [-8.341, -10.163, 0.602], [-8.341, -12.718, 0.602], [-4.17, -10.163, 0.602], [-4.17, -12.718, 0.602], [-4.17, -3.386, 0.602], [-4.17, -5.94, 0.602], [-8.341, -3.386, 0.602], [-8.341, -5.94, 0.602], [-4.17, -6.774, 3.01], [-4.17, -9.329, 3.01], [-8.341, -6.774, 3.01], [-8.341, -9.329, 3.01], [-4.17, -13.552, 3.01], [-8.341, -2.551, 3.01], [-8.341, -13.552, 3.01], [-4.17, -2.551, 3.01], [-6.256, -10.163, 4.214], [-6.256, -12.718, 4.214], [-10.426, -10.163, 4.214], [-10.426, -12.718, 4.214], [-2.085, -3.386, 4.214], [-2.085, -5.94, 4.214], [-6.256, -3.386, 4.214], [-6.256, -5.94, 4.214], [-1.879, -6.806, 6.665], [-10.341, -9.342, 6.612], [-6.289, -6.776, 6.63], [-6.469, -9.318, 6.622], [-10.64, -13.506, 6.554], [-6.218, -2.498, 6.586], [-6.318, -13.553, 6.607], [-1.943, -2.549, 6.654], [-8.212, -3.488, 7.733], [-4.086, -5.931, 7.614], [-4.225, -10.006, 7.543], [-8.475, -12.723, 7.614], [-4.104, -3.417, 7.622], [-4.294, -12.567, 7.83], [-8.317, -10.219, 8.237], [-8.178, -5.972, 8.254], [-9.92, -8.942, 9.932], [-5.122, -9.012, 9.876], [-9.365, -13.527, 9.804], [-7.417, -2.93, 10.232], [-4.115, -6.649, 10.0], [-11.888, -12.679, 10.142], [-4.177, -2.599, 10.041], [-7.866, -5.204, 10.736], [-7.407, -11.606, 10.896], [-3.335, -10.189, 11.01], [-8.727, -1.15, 11.24], [-10.278, -5.832, 11.232], [-5.632, -3.165, 12.07], [-2.995, -1.313, 11.521], [-5.722, -5.869, 12.012], [-1.61, -3.634, 12.167], [-5.394, -12.416, 12.273], [-9.665, -8.156, 12.139], [-9.506, -10.923, 12.218], [-5.572, -9.708, 12.178], [-5.383, -0.503, 12.478], [-3.5, -5.629, 13.366], [-7.719, -3.875, 13.431], [-3.492, -8.56, 13.317], [-7.587, -7.236, 13.222], [-7.543, -12.964, 13.519], [-11.627, -11.807, 13.445], [-7.575, -1.044, 13.661], [-7.565, -10.166, 13.6], [-3.553, -2.83, 13.607], [-5.557, -4.969, 14.72], [-1.393, -0.468, 14.782], [-9.726, -9.462, 14.726], [-5.526, -1.785, 14.917], [-5.434, -10.874, 14.78], [-9.69, -6.263, 14.587], [-5.543, -7.882, 14.666], [-1.391, -3.329, 14.939], [-9.65, -12.437, 14.864], [-3.403, -10.156, 16.079], [-7.647, -5.602, 15.967], [-3.43, -1.169, 16.161], [-11.795, -13.078, 16.105], [-7.625, -8.549, 15.983], [-3.49, -4.113, 16.108], [-7.6, -2.665, 16.122], [-7.56, -11.665, 16.104], [-3.437, -7.216, 15.944], [-5.514, -9.403, 17.317], [-9.731, -4.996, 17.308], [-5.529, -0.393, 17.412], [-5.56, -6.394, 17.284], [-1.329, -1.798, 17.463], [-9.684, -10.815, 17.401], [-5.501, -12.4, 17.434], [-9.717, -7.878, 17.281], [-5.519, -3.356, 17.399], [-7.591, -1.033, 18.77], [-7.587, -10.118, 18.654], [-3.445, -5.715, 18.598], [-7.616, -4.193, 18.562], [-7.624, -13.017, 18.669], [-3.368, -8.608, 18.641], [-7.721, -7.138, 18.621], [-3.445, -2.698, 18.691], [-11.776, -11.679, 18.751]]}, "structure_relaxed_in_r2scan": {"lattice_angstrom": [[-8.341, 0.0, 0.0], [-4.17, -13.555, 0.0], [-4.0, -2.662, 37.13]], "species": ["Ti", "Ge", "Ge", "Ti", "Ge", "Ge", "Ti", "Ge", "Ge", "Ge", "Ti", "Ge", "Ge", "Ge", "Ge", "Ti", "Ti", "Ge", "S", "Ti", "Ge", "Ti", "S", "Cd", "Ge", "Ge", "S", "S", "S", "Cd", "S", "S", "S", "Cd", "Cd", "Cd", "Cd", "S", "Cd", "Cd", "S", "Cd", "S", "S", "S", "Cd", "S", "S", "Cd", "S", "Cd", "Cd", "Cd", "S", "Cd", "S", "Cd", "S", "Cd", "S", "Cd", "S", "Cd", "S", "Cd", "S", "Cd", "S", "Cd", "S", "Cd", "S", "Cd", "S", "Cd", "S", "Cd", "S", "Cd", "S", "Cd", "S", "Cd", "S", "Cd", "S", "Cd", "S", "Cd", "S", "Cd", "S", "Cd", "S", "Cd", "S", "Cd", "S", "Cd", "S", "Cd", "S", "Cd", "S", "Cd", "S", "Cd", "S", "Cd", "S", "Cd", "S", "Cd", "S", "Cd", "S", "Cd", "S", "Cd", "S", "Cd", "S", "Cd", "S", "Cd", "S", "S", "S", "Cd", "S", "Cd", "Ge", "S", "Ti", "Ge", "Ti", "Ge", "Ge", "Ti", "Ti", "Ge", "Ge", "Ti", "Ti", "Ge", "Ge", "Ge", "Ti", "Ge", "Ge", "Ge", "Ge", "Ge", "Ti", "Ti", "Ge", "Ge", "Ge", "Ge", "Ge", "Ge", "Ge", "Ti", "Ti", "Ti", "Ti", "Ti", "Ti", "Ge", "Ge", "Ge", "Ge", "Ge", "Ge", "Ge", "Ge", "Ge", "Ge", "Ge", "Ge", "Ti", "Ti", "Ti", "Ti", "Ti", "Ti", "Ge", "Ge", "Ge", "Ge", "Ge", "Ge"], "cartesian_positions_angstrom": [[-9.882, -5.207, -17.495], [-9.898, -11.276, -17.183], [-1.442, -2.357, -17.26], [-5.663, -0.668, -17.197], [-5.563, -12.536, -17.126], [-9.887, -7.96, -17.172], [-5.697, -9.702, -17.15], [-5.603, -6.89, -17.024], [-5.819, -3.449, -16.889], [-3.429, -0.146, -16.243], [-3.502, -2.894, -16.072], [-7.924, -4.705, -16.023], [-3.466, -9.4, -15.985], [-3.585, -5.606, -16.062], [-7.768, -1.511, -15.932], [-7.768, -7.445, -15.952], [-11.778, -12.349, -15.728], [-7.734, -10.545, -15.707], [-9.872, -13.464, -14.75], [-1.536, -0.626, -14.733], [-9.646, -9.095, -14.764], [-5.86, -5.398, -14.611], [-2.349, -2.683, -14.013], [-5.534, -9.268, -14.041], [-7.84, -12.424, -13.977], [-7.266, -3.138, -13.989], [-4.678, -12.358, -13.635], [-7.189, -7.063, -13.666], [-3.857, -5.805, -13.524], [-4.712, -3.1, -13.181], [-8.193, -2.621, -11.637], [-4.38, -9.313, -11.648], [-8.408, -9.535, -11.521], [-8.288, -0.048, -11.445], [-8.219, -13.258, -11.441], [-8.274, -7.081, -11.192], [-4.195, -6.859, -11.188], [-4.19, -2.279, -10.921], [-10.566, -10.146, -10.403], [-1.98, -3.388, -10.346], [-10.425, -12.698, -10.267], [-6.336, -10.169, -10.219], [-2.003, -5.948, -10.245], [-6.12, -12.717, -10.124], [-6.278, -5.896, -10.125], [-6.334, -3.341, -10.041], [-10.487, -9.346, -7.926], [-2.035, -2.585, -7.87], [-10.427, -13.508, -7.844], [-6.282, -9.322, -7.811], [-10.417, -6.797, -7.825], [-2.079, -0.035, -7.76], [-6.238, -6.783, -7.738], [-6.284, -2.507, -7.68], [-4.188, -10.156, -6.628], [-4.16, -12.705, -6.602], [-8.402, -10.141, -6.651], [-8.345, -12.704, -6.618], [-8.374, -3.416, -6.581], [-8.352, -5.959, -6.605], [-4.124, -3.364, -6.638], [-4.137, -5.924, -6.612], [-8.341, -6.774, -4.214], [-8.341, -9.329, -4.214], [-4.17, -6.774, -4.214], [-4.17, -9.329, -4.214], [-8.341, -13.552, -4.214], [-4.17, -2.551, -4.214], [-4.17, -13.552, -4.214], [-8.341, -2.551, -4.214], [-10.426, -10.163, -3.01], [-10.426, -12.718, -3.01], [-6.256, -10.163, -3.01], [-6.256, -12.718, -3.01], [-6.256, -3.386, -3.01], [-6.256, -5.94, -3.01], [-2.085, -3.386, -3.01], [-2.085, -5.94, -3.01], [-6.256, -6.774, -0.602], [-6.256, -9.329, -0.602], [-2.085, -6.774, -0.602], [-10.426, -9.329, -0.602], [-6.256, -13.552, -0.602], [-2.085, -2.551, -0.602], [-10.426, -13.552, -0.602], [-6.256, -2.551, -0.602], [-8.341, -10.163, 0.602], [-8.341, -12.718, 0.602], [-4.17, -10.163, 0.602], [-4.17, -12.718, 0.602], [-4.17, -3.386, 0.602], [-4.17, -5.94, 0.602], [-8.341, -3.386, 0.602], [-8.341, -5.94, 0.602], [-4.17, -6.774, 3.01], [-4.17, -9.329, 3.01], [-8.341, -6.774, 3.01], [-8.341, -9.329, 3.01], [-4.17, -13.552, 3.01], [-8.341, -2.551, 3.01], [-8.341, -13.552, 3.01], [-4.17, -2.551, 3.01], [-6.256, -10.163, 4.214], [-6.256, -12.718, 4.214], [-10.426, -10.163, 4.214], [-10.426, -12.718, 4.214], [-2.085, -3.386, 4.214], [-2.085, -5.94, 4.214], [-6.256, -3.386, 4.214], [-6.256, -5.94, 4.214], [-1.889, -6.835, 6.682], [-10.315, -9.369, 6.623], [-6.282, -6.786, 6.642], [-6.487, -9.32, 6.617], [-10.63, -13.51, 6.572], [-6.227, -2.508, 6.572], [-6.365, -13.568, 6.622], [-1.945, -2.558, 6.643], [-8.216, -3.495, 7.761], [-4.086, -5.946, 7.633], [-4.227, -9.979, 7.529], [-8.498, -12.722, 7.642], [-4.113, -3.42, 7.612], [-4.322, -12.562, 7.77], [-8.247, -10.215, 8.382], [-8.179, -5.99, 8.233], [-9.954, -8.834, 9.955], [-5.116, -9.008, 9.873], [-9.452, -13.236, 9.912], [-7.432, -2.959, 10.237], [-4.058, -6.652, 10.054], [-12.024, -12.687, 10.095], [-4.127, -2.771, 10.063], [-7.813, -5.258, 10.694], [-7.338, -11.533, 10.877], [-3.33, -10.212, 10.947], [-8.795, -1.196, 11.225], [-10.228, -5.695, 11.233], [-5.626, -3.192, 12.06], [-3.096, -1.291, 11.418], [-5.689, -5.874, 12.02], [-1.615, -3.568, 12.295], [-5.379, -12.5, 12.294], [-9.669, -8.069, 12.159], [-9.5, -10.915, 12.216], [-5.523, -9.736, 12.193], [-5.427, -0.542, 12.441], [-3.458, -5.638, 13.385], [-7.687, -3.842, 13.476], [-3.481, -8.548, 13.286], [-7.522, -7.27, 13.128], [-7.561, -13.014, 13.488], [-11.608, -11.795, 13.413], [-7.576, -1.041, 13.684], [-7.56, -10.162, 13.576], [-3.554, -2.762, 13.628], [-5.542, -4.944, 14.738], [-1.415, -0.471, 14.758], [-9.729, -9.4, 14.701], [-5.516, -1.753, 14.958], [-5.429, -10.902, 14.77], [-9.637, -6.328, 14.585], [-5.519, -7.87, 14.642], [-1.381, -3.33, 14.993], [-9.649, -12.413, 14.839], [-3.395, -10.146, 16.049], [-7.64, -5.565, 15.974], [-3.406, -1.185, 16.194], [-11.804, -13.085, 16.056], [-7.609, -8.568, 15.935], [-3.496, -4.118, 16.122], [-7.574, -2.642, 16.12], [-7.552, -11.631, 16.076], [-3.422, -7.167, 15.92], [-5.512, -9.352, 17.267], [-9.735, -4.976, 17.303], [-5.548, -0.358, 17.409], [-5.547, -6.43, 17.264], [-1.29, -1.814, 17.431], [-9.682, -10.85, 17.372], [-5.492, -12.405, 17.409], [-9.705, -7.894, 17.214], [-5.514, -3.338, 17.417], [-7.582, -1.037, 18.782], [-7.601, -10.06, 18.62], [-3.424, -5.761, 18.6], [-7.619, -4.226, 18.543], [-7.631, -12.996, 18.576], [-3.33, -8.658, 18.608], [-7.729, -7.105, 18.57], [-3.408, -2.682, 18.678], [-11.795, -11.647, 18.726]]}}], "notes_on_the_results": {"notes": ["in cell 2 the two interfaces together are rich in the semiconductor's anions, as the search could choose among a face's endings and add atoms; a real contact with fewer to draw on could have another barrier", "at electron barriers under 0.18 eV the Fermi level is inside r²SCAN's own conduction band, whose electrons may hold the barrier up", "the search could add or remove atoms at the chemical potentials given, as if from a reservoir, and the interface energy includes what that gained; had the two crystals been their only source, with pure elements left over, the same cells would give 1.41 J/m², or less if those elements reacted in turn", "the calculated gap is 0.2 to 0.4 eV narrower than the measured one"]}, "run_times": ["structure search with the learned potential PET-MAD, 2 runs (192 to 205 atoms): 1,051 to 1,165 s each on 16 vCPUs (AMD EPYC).", "r²SCAN relaxation in our DFT code (205 atoms): 360 s on 60 vCPUs (AMD EPYC).", "r²SCAN single point in our DFT code (205 atoms): 567 s on 60 vCPUs (AMD EPYC).", "r²SCAN relaxation in our DFT code (192 atoms): 807 s on 16 vCPUs (AMD EPYC).", "r²SCAN single point in our DFT code (192 atoms): 230 s on 60 vCPUs (AMD EPYC)."]}